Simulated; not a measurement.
{"property": "adsorption energy", "adsorbate": "Zr(NEtMe)4", "adsorbate_name": "tetrakis(ethylmethylamido)zirconium", "adsorbate_formula": "C12H32N4Zr", "surface": "bare hexagonal La₂O₃(0001)", "series": ["Adsorption of compounds of Zr on bare hexagonal La₂O₃(0001), changing the ligands", "Adsorption of Zr(NEtMe)4 on bare oxides, changing the oxide"], "definition": "The energy of the slab with one adsorbate, less those of the relaxed clean slab and the free adsorbate, so that a negative one means binding. It has no zero-point, thermal or spin–orbit term.", "method": "Plane-wave PAW DFT, with a dipole correction and Gaussian smearing of 0.01 eV, extrapolated to none. r²SCAN+rVV10 relaxed the slabs at a cutoff of 570 eV with the Γ point. rev-vdW-DF2, RPBE-D3, HSE06-D3 and ωB97M-V are self-consistent single points on those structures, at 510 eV (570 for ωB97M-V). D3 is the dftd3 library's, with zero damping for RPBE and Becke–Johnson damping for HSE06. The free adsorbate is in a box, at Γ, relaxed from a conformer that the learned potential OrbMol chose. The DFT code's cutoffs are the middle of a smooth edge, and its single points have its search for lower electronic states. The slab's runs have no spin, and that with the adsorbate was tested for a magnetic state.", "slab": "The slab was cut from the bulk crystal, with 2 layers of five planes, of which the lowest is held. Its back is bare and relaxed. Its cell has 54 O and 36 La, and one adsorbate on one side, which is 0.83 per nm².", "search": "The learned potential PET-MAD with D3 and another learned potential proposed poses from 240 starts and 48 further moves. DFT took a few steps in 10 trials, and went on to relax 2. The search was for the whole molecule, and didn't look for its reactions, whose products may lie much lower. Starts were put in contact, so a barrier may lie between the gas and a structure here.", "known_errors": "Against 25 measured energies of small molecules on bare MgO, TiO₂ and ZnO, r²SCAN+rVV10 passed our check. It missed them by 0.12 eV on average (20% of their mean), always binding too strongly, and changes between like cases by 0.08 eV (23%). The other methods' errors in the energies were 9% in rev-vdW-DF2, 17% in RPBE-D3, 24% in HSE06-D3 and 19% in ωB97M-V. None of those adsorbates had Zr, so this case counts as unchecked. In 76 adsorptions of molecules on silicon and, less often, its oxide and nitride, mostly weak ones, the mean differences from our values corrected to CCSD(T) were 8% (0.05 eV) for r²SCAN+rVV10, 10% for rev-vdW-DF2, 12% for ωB97M-V, 15% for RPBE-D3 and 17% for HSE06-D3. In 70 random cases, two searches that were at least as thorough as this one differed by over 0.05 eV in five (by up to 1.2 eV, or about 50%), and in a sixth only one of them found a minimum with the molecule whole. So a lower structure is missed in a few per cent or more. In 25 cases, 1.3 to 2 times the area moved the energy by 0.02 eV on average (1%), and 0.19 at most. In 27 cases on nine crystalline faces, a slab half as thick again moved it by 0.01 eV on average (1%) and 0.08 at most, but on rutile TiO₂(110) the thickness moved it by up to 0.3 eV (12%).", "adsorption_energy_eV": {"r²SCAN+rVV10": -2.73, "rev-vdW-DF2": -2.18, "RPBE-D3": -2.16, "HSE06-D3": -3.27, "ωB97M-V": -2.91}, "agreement": "The 5 functionals agree on the sign. They span 1.11 eV, or 41% of r²SCAN+rVV10's value.", "log10_of_the_desorption_rate_per_s": {"about": "Only an estimate, which takes the binding energy for the barrier. Its prefactor of 1e16 per second is assumed, and could be off by two or three powers of ten. Each 0.1 eV of error in the energy is about another, and r²SCAN+rVV10 mostly binds too strongly, so the true rate is probably higher, and may lie outside the range. A reaction may come first.", "150 °C": {"r²SCAN+rVV10": -17, "range_over_the_functionals": [-23, -10]}, "300 °C": {"r²SCAN+rVV10": -8, "range_over_the_functionals": [-13, -3]}}, "in_r²SCAN+rVV10": {"geometry": {"about": "A bond here is a distance within 0.4 Å of the sum of two covalent radii, or 0.3 Å with H.", "binding": "Its Zr is bonded to 1 O of the surface; 3 of its N are each bonded to 1 La of the surface.", "bonds_to_the_surface": {"adsorbate Zr (which had bonds to 4 N) to surface O (which had bonds to 3 La)": {"ang": [2.13], "bond_index_ICOBI": [0.56]}, "adsorbate N (which had bonds to 2 C and 1 Zr) to surface La (which had bonds to 6 O)": {"ang": [2.83, 2.84, 2.88], "bond_index_ICOBI": [0.29, 0.28, 0.24]}}, "height_of_its_lowest_N_over_the_outermost_O_ang": 2.28, "its_most_changed_bonds_free_and_adsorbed_ang": {"Zr–N": [[2.072, 2.173], [2.063, 2.157], [2.076, 2.151], [2.054, 2.127]], "C–N": [[1.449, 1.464], [1.449, 1.463], [1.45, 1.464], [1.45, 1.463]], "C–H": [[1.091, 1.101], [1.103, 1.093], [1.101, 1.092], [1.092, 1.1]]}, "largest_move_in_the_slab_but_for_H_ang": {"O": 0.36}, "shortest_distance_to_its_periodic_images_ang": 2.56}, "parts_of_the_energy_eV": {"straining_the_slab": 0.43, "straining_the_adsorbate": 1.3, "between_its_periodic_images_without_the_slab": -0.09, "joining_the_two_in_those_shapes": -4.37}, "rVV10's_term_within_the_whole_eV": -1.23, "bader_charges_e": {"net_on_the_adsorbate's_atoms": -0.09, "at_its_closest_bonds_before_and_after": {"adsorbate Zr (which had bonds to 4 N)": [2.37, 2.43], "surface O (which had bonds to 3 La)": [-1.38, -1.39], "adsorbate N (which had bonds to 2 C and 1 Zr)": [-1.26, -1.23], "surface La (which had bonds to 6 O)": [2.09, 2.09]}}, "dipole_of_the_free_adsorbate_debye": 0.41, "shift_of_the_vacuum_level_on_adsorption_eV": -0.18, "other_relaxed_structures": [{"binding": "Its Zr is bonded to 1 O of the surface; 3 of its N are each bonded to 1 La of the surface; 1 of its H is bonded to 1 La of the surface.", "closest_bonds": ["adsorbate Zr (which had bonds to 4 N) to surface O (which had bonds to 3 La), 2.19 Å", "adsorbate N (which had bonds to 2 C and 1 Zr) to surface La (which had bonds to 6 O), 2.82 Å"], "energy_from_the_same_zero_eV": -2.15}], "structure": {"about": "In Å, from the slab's nearest atom, with z along the outward normal.", "cell_ang": [[11.786, 0.0, 0.0], [-5.893, 10.207, 0.0], [0.0, 0.0, 34.0]], "adsorbate": ["Zr -0.03 -0.03 2.13", "C -0.30 4.56 2.35", "C 0.13 3.16 2.78", "N -0.46 2.08 1.98", "C -1.89 2.01 2.20", "H 0.00 4.76 1.32", "H -1.38 4.70 2.43", "H 0.19 5.31 2.97", "H -0.12 3.03 3.84", "H 1.22 3.10 2.69", "H -2.15 2.00 3.28", "H -2.44 2.82 1.71", "H -2.31 1.08 1.76", "C -1.69 -0.32 6.17", "C -0.80 -1.02 5.14", "N -0.07 -0.14 4.25", "C 0.86 0.68 5.01", "H -2.34 0.41 5.68", "H -1.10 0.21 6.92", "H -2.31 -1.04 6.69", "H -0.10 -1.67 5.69", "H -1.43 -1.68 4.54", "H 0.36 1.36 5.71", "H 1.46 1.31 4.35", "H 1.55 0.06 5.60", "C -3.71 -0.85 2.92", "C -2.82 -1.98 2.45", "N -1.50 -1.59 1.96", "C -0.61 -2.75 2.06", "H -3.98 -0.19 2.09", "H -3.21 -0.26 3.70", "H -4.63 -1.26 3.34", "H -2.70 -2.70 3.28", "H -3.35 -2.56 1.67", "H 0.36 -2.58 1.57", "H -1.06 -3.62 1.56", "H -0.41 -3.04 3.11", "C 4.13 -1.91 2.37", "C 2.71 -1.54 2.80", "N 2.07 -0.54 1.94", "C 2.77 0.74 2.03", "H 4.56 -2.65 3.06", "H 4.79 -1.04 2.37", "H 4.14 -2.35 1.37", "H 2.73 -1.18 3.84", "H 2.10 -2.45 2.79", "H 2.19 1.54 1.55", "H 3.74 0.71 1.52", "H 2.95 1.05 3.07"], "nearest_atoms_of_the_slab": ["O 0.00 0.00 0.00", "O 4.03 0.01 -0.65", "O -1.95 -3.48 -0.59", "O -3.90 0.00 -0.24", "O -1.99 3.45 -0.54", "O 2.01 -3.42 -0.22", "O 2.00 3.42 -0.22", "O 0.05 6.80 -0.31", "La 2.02 -1.15 -0.82", "La 0.01 2.31 -0.81", "La -1.96 -1.17 -0.85", "La 0.09 -4.57 -0.93", "La 3.96 2.33 -0.94", "La -3.95 2.24 -0.94", "La -1.94 5.73 -0.94", "La 1.95 5.62 -0.97", "La 5.99 -1.17 -0.96", "O 0.11 4.54 -2.41", "O 3.93 -2.40 -2.42", "O 0.03 -6.81 -0.23"]}}, "orbital_levels_from_the_vacuum_eV": {"about": "A thin slab's edges differ from a thick crystal's, and may be those of either face. An empty level within 1.2 eV of the vacuum is left out.", "r²SCAN+rVV10": {"clean_slab_over_the_whole_zone": {"highest_filled": -5.74, "lowest_empty": -1.34}, "free_adsorbate": {"highest_filled": -4.65}, "clean_slab_on_the_mesh": {"highest_filled": -5.81, "lowest_empty": -1.34}, "with_the_adsorbate_on_the_mesh": {"highest_filled": -4.57, "shares_of_those_on_the_adsorbate": [0.98]}}, "HSE06": {"clean_slab_over_the_whole_zone": {"highest_filled": -6.36}, "free_adsorbate": {"highest_filled": -5.28}, "clean_slab_on_the_mesh": {"highest_filled": -6.44}, "with_the_adsorbate_on_the_mesh": {"highest_filled": -5.14, "shares_of_those_on_the_adsorbate": [0.98]}}}, "runs_below": "They are those on the slab with its adsorbate, and any that ran out of memory. The references' had like inputs, and are left out with their warnings. The first steps were stopped after six on purpose, which the DFT code can call a failure.", "run_times": ["relaxations with a learned potential, and not DFT (139 atoms): 37 s on one shared H100.", "search for poses with the learned potential PET-MAD-S 1.6.0 and D3 (139 atoms): 2,243 s on 16 vCPUs (AMD EPYC).", "r²SCAN+rVV10 first steps from several poses in the DFT code, 3 runs (139 atoms): 499 to 633 s each on 8 vCPUs (AMD EPYC, Intel Xeon).", "r²SCAN+rVV10 relaxation, 2 runs (139 atoms): 230 to 381 s each on 8 vCPUs (AMD EPYC).", "run in the DFT code that needed more memory, 3 runs: 173 to 1,646 s each on 8 vCPUs (AMD EPYC, Intel Xeon).", "r²SCAN+rVV10 single point, 2 runs (139 atoms): 139 to 244 s each on 16 vCPUs (AMD EPYC).", "rev-vdW-DF2 and RPBE single points (139 atoms): 76 s on 8 vCPUs (AMD EPYC).", "HSE06 single point (139 atoms): 1,653 s on 8 vCPUs (Intel Xeon).", "ωB97M-V single point (139 atoms): 2,312 s on 16 vCPUs (Intel Xeon)."]}